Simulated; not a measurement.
{"formula": "AgRuO3", "space_group": "R-3", "property": "Bader charges", "method": {"name": "r²SCAN, with Bader's analysis of the density", "program": "our DFT code", "known_error": "In our tests on over 100 crystals, our DFT code's and VASP's mean charges of an element differed by 0.01 e in the median, and by about 0.3 e at most, in perchlorates, where our DFT code's match a calculation with all the electrons."}, "notes": ["A Bader charge is not an oxidation state: in a salt it's usually smaller, and in an alloy it also counts how the atoms share the space.", "Our own script averages the atoms' charges, and gives any maximum of the density on a bond between two like atoms of a non-metal or metalloid to those atoms.", "The remaining notes are on the crystal's structure and ground state.", "r²SCAN can choose the wrong magnetic order, or give one to a crystal that really has none."], "caution": "The crystal's structure or ground state is in some doubt; see the notes after the results.", "values": {"mean_charges_e": {"Ag": 0.8, "Ru": 2.06, "O": -0.95}, "mean_basin_volumes_Å3": {"Ag": 17.2, "Ru": 10.1, "O": 12.0}}, "structure": {"cell": {"a": 5.244, "c": 15.988}, "sites": [["Ag", "6c", 0, 0, 0.1382], ["Ru", "6c", 0, 0, 0.3377], ["O", "18f", 0.0065, 0.3843, 0.9334]], "relaxed_in": "r²SCAN", "starting_structure": "a calculated one from the Open Quantum Materials Database"}, "ground_state": {"method": "r²SCAN", "program": "our DFT code", "energy_above_hull_meV_per_atom": 0, "magnetic_order": "antiferromagnetic"}, "notes_on_the_results": {"notes": ["The remaining notes are on the crystal's structure and ground state.", "Without a U, the gap in r²SCAN of a compound with moments on an open d shell can be several times too narrow.", "The ground state leaves out spin–orbit coupling, which is strong on Ru, and can change or remove the moments, and with them the order and any gap."]}, "run_times": {"this_property": ["Our DFT code, r²SCAN single point with Bader charges (10 atoms, 320 k-points, spin-polarised): 55 s on 4 vCPUs (AMD EPYC)."]}}